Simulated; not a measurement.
{"formula": "CsBaCrF6", "space_group": "Imma", "property": "magnetic ground state among collinear orders", "method": {"name": "r²SCAN+U (U = 1 eV on Cr)", "program": "dft", "known_error": "On oxides and halides with a U in our tests, it told rightly whether a magnet has a net moment or is an antiferromagnet in 158 of 184, missed measured ordered moments by 0.3 μB on average, and gave an order to 10 of 11 that really have none. Its competing phases and elements may have used any of our builds. Put on one zero, their energies agreed within 0.13 meV per atom in nine of ten, but about one magnetic run in fifty ended in another state."}, "notes": ["The moments are spins alone, and a site's is that within a sphere whose radius is about 0.4 of its atom's shortest bond.", "In our tests on five chlorides and bromides, the gap in r²SCAN with a U was up to 1.5 eV too narrow. We have tested no fluoride, whose gap may be several eV too narrow."], "caution": "Some of these results are doubtful; see the notes after them.", "structure": {"cell": {"a": 7.528, "b": 8.55, "c": 10.51}, "sites": [["Cs", "4e", 0, 0.25, 0.5947], ["Ba", "4a", 0, 0, 0], ["Cr", "4c", 0.25, 0.25, 0.25], ["F", "4e", 0, 0.25, 0.194], ["F", "4e", 0, 0.25, 0.874], ["F", "16j", 0.2114, 0.093, 0.3746]], "relaxed_in": "r²SCAN+U (U = 1 eV on Cr)", "starting_structure": "a calculated one from the Alexandria database"}, "values": {"magnetic_order": "ferromagnetic", "kind_of_order_is_decided_in_this_method": false, "net_moment_μB_per_formula_unit": 3.0, "magnetisation_T": 0.21, "site_moments_μB": {"Cr": 2.39}, "list_of_orders": [{"order": "spins opposed in none of the Cr–Cr pairs at 3.76 Å and all at 6.77 Å", "energy_meV_per_magnetic_atom": 0.0}, {"order": "spins opposed in none of the Cr–Cr pairs at 3.76 Å and half at 6.77 Å", "energy_meV_per_magnetic_atom": 0.0}, {"order": "parallel spins", "energy_meV_per_magnetic_atom": 0}, {"order": "spins opposed in all of the Cr–Cr pairs at 3.76 Å and half at 6.77 Å", "energy_meV_per_magnetic_atom": 0.1}]}, "ground_state": {"method": "r²SCAN+U", "program": "dft", "energy_above_hull_meV_per_atom": 46}, "notes_on_the_results": {"notes": ["By their coarse meshes of k-points, the list's energies can be several meV off.", "The lowest orders that were compared lie within 1 meV per magnetic atom of each other, so in this method the crystal would order only below about 10 K, if at all, unless other pairs of spins couple more strongly.", "The crystal lies 46 meV per atom above another structure of this formula, one from our own calculations in space group C2/m.", "The magnetic order is undecided, since the lowest states are too close to rank with confidence. One of them has opposed spins and no net moment, and the values are for another. The pairs that F bridges at over 140° are Cr–F–Cr at 3.76 Å (145°).", "This is the lowest state found from eight collinear starts. The list's distances and energies, per Cr, are from rougher runs with fewer k-points, on the structure relaxed from parallel spins. The gap depends on the order: in r²SCAN+U and on the same k-points, another state, with opposed spins and no net moment, has a gap that is 0.39 eV wider. The list leaves out further states, from +0.1 up."]}}